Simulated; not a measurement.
{"formula": "Ni2Ru3Rh6", "space_group": "P-1", "property": "relaxed structure and formation energy", "method": {"name": "r²SCAN", "program": "dft", "known_error": "On magnetic metals in our tests, it missed measured formation enthalpies by 0.08 eV per atom and volumes by 2% on average. Its competing phases and elements may have used any of our builds. Put on one zero, their energies agreed within 0.13 meV per atom in nine of ten, but about one magnetic run in fifty ended in another state."}, "notes": ["A learned potential took the relaxation's first steps, and DFT finished it. No distortion of lower symmetry was looked for, except any that an order of spins or orbitals brings, so the crystal may be unstable against one.", "The hull is built from a list of measured and predicted phases of these elements, in the same method. Most of those were relaxed by a learned potential and then loosely by DFT, which in a few left the potential's cell as it was.", "In our tests the cohesive energies of 22 transition metals missed by 0.4 eV per atom on average, and a compound carries its elements' errors in proportion.", "The states at the Fermi level are averaged over about 0.1 eV.", "A label such as Ru1 counts that element's sites, in the structure's order.", "The formation energy is relative to ferromagnetic fcc Ni, hcp Ru and fcc Rh.", "Our list of phases has no other structure of this formula, so none was compared."], "caution": "Some of these results are doubtful; see the notes after them.", "structure": {"cell": {"a": 4.59, "b": 5.931, "c": 5.926, "alpha": 107.55, "beta": 105.12, "gamma": 97.27}, "sites": [["Ni", "2i", 0.3631, 0.271, 0.4502], ["Ru", "1a", 0, 0, 0], ["Ru", "2i", 0.4542, 0.0866, 0.8199], ["Rh", "2i", 0.0991, 0.8238, 0.3666], ["Rh", "2i", 0.1777, 0.6373, 0.7276], ["Rh", "2i", 0.2787, 0.4535, 0.0958]], "relaxed_in": "r²SCAN", "before_relaxation": {"source": "a calculated one from the Alexandria database", "space_group": "P-1", "cell": {"a": 4.643, "b": 5.998, "c": 6.001, "alpha": 107.47, "beta": 105.19, "gamma": 97.3}, "sites": [["Ni", "2i", 0.3632, 0.2699, 0.4495], ["Ru", "1a", 0, 0, 0], ["Ru", "2i", 0.4544, 0.087, 0.82], ["Rh", "2i", 0.0972, 0.8228, 0.3657], ["Rh", "2i", 0.1777, 0.6377, 0.7278], ["Rh", "2i", 0.2788, 0.4535, 0.0959]]}}, "values": {"formation_energy_eV_per_atom": 0.059, "energy_above_hull_meV_per_atom": 64, "cohesive_energy_eV_per_atom": 5.47, "band_gap_eV": 0.0, "states_at_fermi_level_per_eV_per_atom": 1.16, "unenhanced_sommerfeld_coefficient_mJ_per_K2_per_mol_of_atoms": 2.73, "density_g_per_cm3": 11.91, "volume_Å3_per_atom": 13.16, "magnetic_order": "antiferromagnetic", "kind_of_order_is_decided_in_this_method": false, "net_moment_μB_per_formula_unit": 0.0, "dimensions_of_bonding": 3, "is_polar": false, "nearest_neighbours_Å": {"Ni–Rh": 2.6, "Ru–Ru": 2.6, "Ni–Ru": 2.62}, "neighbours": {"Ni": "8 Rh at 2.60 to 2.70 Å, 3 Ru (1 at 2.62, 1 at 2.63 and 1 at 2.69 Å) and 1 Ni at 2.66 Å [cuboctahedron]", "Ru1": "2 Ni at 2.63 Å, 6 Rh (2 at 2.63, 2 at 2.64 and 2 at 2.65 Å) and 4 Ru (2 at 2.63 and 2 at 2.64 Å) [cuboctahedron]", "Ru2": "3 Ru (1 at 2.60, 1 at 2.63 and 1 at 2.64 Å), 7 Rh at 2.62 to 2.68 Å and 2 Ni at 2.62 and 2.69 Å [cuboctahedron]", "Rh1": "3 Ni (1 at 2.61, 1 at 2.63 and 1 at 2.70 Å), 4 Ru (1 at 2.62, 2 at 2.64 and 1 at 2.68 Å) and 5 Rh at 2.63 to 2.70 Å [cuboctahedron]", "Rh2": "3 Ni (1 at 2.62, 1 at 2.66 and 1 at 2.68 Å), 3 Ru (2 at 2.63 and 1 at 2.65 Å) and 6 Rh at 2.63 to 2.69 Å [cuboctahedron]", "Rh3": "2 Ni at 2.60 and 2.64 Å, 7 Rh at 2.63 to 2.71 Å and 3 Ru (2 at 2.65 and 1 at 2.68 Å) [cuboctahedron]"}, "lowest_mixture_of_other_formulas": [{"formula": "RuRh", "space_group": "P-3m1", "share_of_atoms": 0.48, "formation_energy_eV_per_atom": -0.008, "structure_is_from": "Alexandria"}, {"formula": "RuRh8", "space_group": "I4/mmm", "share_of_atoms": 0.292, "formation_energy_eV_per_atom": -0.002, "structure_is_from": "Alexandria"}, {"formula": "Ni4Rh", "space_group": "I4/m", "share_of_atoms": 0.227, "formation_energy_eV_per_atom": -0.002, "structure_is_from": "Alexandria"}], "energy_above_that_mixture_meV_per_atom": 64}, "notes_on_the_results": {"notes": ["The magnetic order is undecided, since the lowest states are too close to rank with confidence. DFT often gives a metal weak moments that the real one lacks, so this one's may not be real."]}, "run_times": {"relaxation_and_ground_state": ["The learned potential PET-OMat, first guess at the structure, which DFT may not use (11 atoms): 9 s on 4 vCPUs (AMD EPYC).", "r²SCAN single point (11 atoms, 80 k-points, spin-polarised): 59 s on 4 vCPUs (Intel Xeon).", "r²SCAN single point, 20 runs: from 17 s (11 atoms, 240 k-points, spin-polarised, light settings) to 3.3 min (22 atoms, 120 k-points, spin-polarised, light settings) on 16 vCPUs, summing to 20 min.", "r²SCAN relaxation, 2 runs (spin-polarised): 83 s (11 atoms, 288 k-points, 5 steps) and 4.7 min (22 atoms, 336 k-points, 4 steps) on 16 vCPUs (Intel Xeon).", "r²SCAN single point, 5 runs (22 atoms, spin-polarised, light settings): from 89 s to 6.7 min (both of those: 120 k-points) on 16 vCPUs, summing to 16 min.", "r²SCAN single point with band energies, 2 runs (22 atoms, 336 k-points, bands at 206 k-points, spin-polarised): 3.8 to 7.5 min each on 16 vCPUs (Intel Xeon).", "Together these used 14 vCPU-hours."]}}